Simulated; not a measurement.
{"formula": "MnPt8Al2", "space_group": "C2/m", "property": "altermagnetism and spin splitting", "method": {"name": "r²SCAN", "program": "dft", "known_error": "Its classing of a given order agreed with a second analysis for all 137 antiferromagnets in our tests, so it is as sure as the calculated order and structure."}, "notes": ["The values leave out spin–orbit coupling.", "The remaining notes are on the crystal's structure and ground state.", "r²SCAN can give a metal moments that are too large, or that the real one lacks, and can choose the wrong order."], "values": {"is_altermagnet": false, "largest_spin_moment_within_a_sphere_μB": 4.03}, "structure": {"cell": {"a": 13.844, "b": 3.98, "c": 6.264, "beta": 108.22}, "sites": [["Mn", "2a", 0, 0, 0], ["Pt", "4i", 0.1015, 0, 0.4645], ["Pt", "4i", 0.1782, 0, 0.9316], ["Pt", "4i", 0.3519, 0, 0.7879], ["Pt", "4i", 0.4544, 0, 0.2739], ["Al", "4i", 0.2779, 0, 0.3475]], "relaxed_in": "r²SCAN", "starting_structure": "a calculated one from the Alexandria database"}, "ground_state": {"method": "r²SCAN", "program": "dft", "energy_above_hull_meV_per_atom": 78, "magnetic_order": "antiferromagnetic"}, "notes_on_the_results": {"notes": ["In the calculated order, spins are parallel out to 3.98 Å, and opposed in all of the Mn–Mn pairs at 6.26 Å and in all at 7.20 Å. The real crystal's pattern can be another.", "It isn't an altermagnet, since a translation takes one spin's atoms to the other's, which makes the two spins' bands the same at every k-point. None of the orders that were searched is one."]}}